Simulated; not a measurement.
{"formula": "GeTa(PO4)3", "space_group": "R3c", "property": "Bader charges", "method": {"name": "r²SCAN, with Bader's analysis of the density", "program": "our DFT code", "known_error": "In our tests on over 100 crystals, our DFT code's and VASP's mean charges of an element differed by 0.01 e in the median, and by about 0.3 e at most, in perchlorates, where our DFT code's match a calculation with all the electrons."}, "notes": ["Sites are numbered by element in the order of the structure's list, and are given only where an element's atoms differ by 0.05 e or more.", "A Bader charge is not an oxidation state: in a salt it's usually smaller, and in an alloy it also counts how the atoms share the space.", "Our own script averages the atoms' charges, and gives any maximum of the density on a bond between two like atoms of a non-metal or metalloid to those atoms.", "The values leave out spin–orbit coupling.", "The remaining notes are on the crystal's structure and ground state.", "In a wide-gap oxide of Ti, V, Nb, Ta, Mo or W, the gap in r²SCAN is typically 0 to 15% below the measured edge of absorption, by our tests.", "With spin–orbit coupling a gap in r²SCAN is usually too narrow, so it needn't be nearer the real one than the gap without."], "values": {"mean_charges_e": {"Ge": 2.76, "Ta": 3.18, "P": 3.93, "O": -1.48}, "charges_of_unlike_sites_e": {"O1": -1.44, "O2": -1.51, "O3": -1.47, "O4": -1.49}, "mean_basin_volumes_Å3": {"Ge": 5.7, "Ta": 8.8, "P": 2.7, "O": 15.9}}, "structure": {"cell": {"a": 8.468, "c": 21.716}, "sites": [["Ge", "6a", 0, 0, -0.0006], ["Ta", "6a", 0, 0, 0.2163], ["P", "18b", 0.0222, 0.2925, 0.104], ["O", "18b", 0.0166, 0.2038, 0.7625], ["O", "18b", 0.0516, 0.2049, 0.0472], ["O", "18b", 0.1608, 0.4727, 0.8279], ["O", "18b", 0.1923, 0.4747, 0.1133]], "relaxed_in": "r²SCAN", "starting_structure": "a calculated one from the Materials Project"}, "ground_state": {"method": "r²SCAN", "program": "our DFT code", "energy_above_hull_meV_per_atom": 0, "magnetic_order": "none"}, "notes_on_the_results": {"notes": ["The basins leave out 5% of the cell, where the density is under 0.001 electrons per bohr³."]}, "run_times": {"this_property": ["Our DFT code, r²SCAN single point with Bader charges (34 atoms, 108 k-points): 26 s on 16 vCPUs (AMD EPYC)."]}}